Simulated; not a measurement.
{"formula": "KTl3Mo2O8", "space_group": "P-3m1", "property": "spin–orbit splittings at the band edges", "method": {"name": "r²SCAN with spin–orbit coupling", "program": "dft", "known_error": "In our tests on 11 semiconductors with no atom heavier than tellurium, r²SCAN's split-off energies were typically 5% under the measured ones (in Carrier and Wei, arXiv:cond-mat/0403409), while its gaps are usually too narrow, and its spin splittings have had only one test against measurement (Sakano et al., arXiv:1205.3005)."}, "notes": ["The bands, and so the gap, were made self-consistent with spin–orbit coupling, with no atom moved.", "The crystal has an inversion, which with time reversal keeps every level twofold, so no band's spins are split.", "The remaining notes are on the crystal's structure and ground state.", "In a wide-gap oxide of Ti, V, Nb, Ta, Mo or W, the gap in r²SCAN is typically 0 to 15% below the measured edge of absorption, by our tests.", "With spin–orbit coupling a gap in r²SCAN is usually too narrow, so it needn't be nearer the real one than the gap without."], "structure": {"cell": {"a": 6.189, "c": 8.133}, "sites": [["K", "1a", 0, 0, 0], ["Tl", "1b", 0, 0, 0.5], ["Tl", "2d", "1/3", "2/3", 0.1783], ["Mo", "2d", "1/3", "2/3", 0.6923], ["O", "2d", "1/3", "2/3", 0.4741], ["O", "6i", 0.1785, 0.8215, 0.7672]], "relaxed_in": "r²SCAN", "starting_structure": "a calculated one from the Alexandria database"}, "values": {"r²SCAN_gap_without_the_coupling_eV": 3.62, "r²SCAN_gap_with_the_coupling_eV": 3.4, "valence_top_at": "Γ", "conduction_bottom_at": "A", "valence_spin_splitting_meV": 0, "valence_spin_splitting_coefficient_α_eV_Å": 0, "conduction_spin_splitting_meV": 0, "conduction_spin_splitting_coefficient_α_eV_Å": 0}, "ground_state": {"method": "r²SCAN", "program": "dft", "energy_above_hull_meV_per_atom": 0, "magnetic_order": "none"}, "notes_on_the_results": {"notes": ["Without the coupling, neither edge is a threefold level that lies clear of the other bands, so no split-off energy is given."]}, "run_times": {"this_property": ["r²SCAN+SOC single point with band energies (14 atoms, 36 k-points, with a search for the band edges over many further k-points): 10 s on 16 vCPUs (Intel Xeon)."]}}